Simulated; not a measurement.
{"formula": "TlSn2Br5", "space_group": "I4/mcm", "property": "surface energy and band edges", "of": {"face": "(1 0 2)", "termination": "Sn, with Br at 0.31 Å beneath it as cut"}, "method": {"name": "r²SCAN+rVV10 on a slab, with HSE06 for the band edges that are marked so", "program": "dft", "known_error": "In our tests on ten faces, ionisation energies were on average 0.4 eV off in HSE06 and 0.8 in r²SCAN, and up to 1.1 and 1.7 too low (MgO), and seven faces' affinities 0.3 and 0.4 eV off on average, and up to 0.9 and 1.2; the surface energy is untested."}, "notes": ["The slab is bare and stoichiometric. A learned potential (PET-OMat) chose its cut and starting positions, from which r²SCAN+rVV10 relaxed it, with its middle held. A reconstruction may have been missed.", "The remaining notes are on the crystal's structure and ground state.", "Without spin–orbit coupling, the gap in r²SCAN+rVV10 of a halide of Tl or Pb is typically about 10% too narrow."], "structure": {"cell": {"a": 8.291, "c": 14.249}, "sites": [["Tl", "4a", 0, 0, 0.25], ["Sn", "8h", 0.1749, 0.6749, 0], ["Br", "4c", 0, 0, 0], ["Br", "16l", 0.1604, 0.6604, 0.3606]], "relaxed_in": "r²SCAN+rVV10", "starting_structure": "a calculated one from the Materials Project", "slab": {"atoms": 96, "thickness_A": 16.2, "surface_cell": {"a": 8.29, "b": 21.86, "gamma": 90.0}}}, "values": {"surface_energy_J_per_m2": 0.21, "ionisation_energy_eV": 6.23, "electron_affinity_eV": 3.72, "ionisation_energy_hse06_eV": 6.5, "electron_affinity_hse06_eV": 3.52, "gap_at_face_eV": 2.51, "tensile_surface_stress_averaged_over_directions_N_per_m": 0.0, "outer_atoms_move_out_from_slab_middle_A": {"Sn": -0.53}}, "ground_state": {"method": "r²SCAN+rVV10", "program": "dft", "energy_above_hull_meV_per_atom": 0, "magnetic_order": "none"}, "notes_on_the_results": {"notes": ["The cut breaks 6.6 Tl–Br (3.49 to 3.56 Å) and 4.4 Sn–Br (2.77 to 3.06 Å) bonds per nm², besides 4.4 Sn–Br (3.42 Å) contacts, for the two new faces together.", "The values leave out spin–orbit coupling, which takes the crystal's gap from 2.51 to 2.45 eV, and can move both band edges."]}, "run_times": {"this_property": ["The learned potential PET-OMat, first guess at the structure, which DFT may not use (16 atoms): 7 s on 4 vCPUs (Intel Xeon).", "The learned potential PET-OMat, screening and relaxations of candidate slabs, 3 runs (at most 128 atoms): from 92 s (1 face) to 8.1 min (13 faces) on 16 vCPUs, summing to 12 min.", "r²SCAN+rVV10 relaxation in a fixed cell, 7 runs (cell with vacuum): from 11 s (32 atoms, 4 k-points, 6 steps) to 1.7 min (96 atoms, 2 k-points, 6 steps) on 16 vCPUs, summing to 6.2 min.", "r²SCAN+rVV10 single point, 11 runs: from 9 s (32 atoms, 9 k-points, cell with vacuum) to 1.9 min (96 atoms, 6 k-points, cell with vacuum) on 16 vCPUs, summing to 6.2 min.", "r²SCAN+rVV10 single point, 4 runs: from 18 s (16 atoms, 36 k-points) to 54 s (32 atoms, 4 k-points, cell with vacuum) on 4 vCPUs (Intel Xeon), summing to 2.3 min.", "r²SCAN+rVV10 single point with band energies, 4 runs (cell with vacuum): from 28 s (48 atoms, 9 k-points, bands at 11 k-points) to 3.7 min (96 atoms, 6 k-points, bands at 14 k-points) on 16 vCPUs, summing to 6.5 min.", "r²SCAN+rVV10 single point with band energies, 2 runs (16 atoms, bands at 1 k-point): 11 s (3×3×3 k-mesh) and 11 s (16 k-points) on 4 vCPUs (Intel Xeon).", "HSE06 single point with band energies (16 atoms, 3×3×3 k-mesh, bands at 2 k-points): 14 s on 16 vCPUs (AMD EPYC).", "HSE06 single point, 4 runs (cell with vacuum): from 51 s (32 atoms, 4 k-points) to 2.6 min (64 atoms, 2 k-points) on 16 vCPUs (Intel Xeon), summing to 6.7 min.", "r²SCAN+rVV10 relaxation in a fixed cell (64 atoms, 4 k-points, cell with vacuum, 7 steps): 5 s on one H100 GPU.", "Together these used 10 vCPU-hours and 5 s of an H100.", "These runs were for 4 cuts of its faces together."]}}